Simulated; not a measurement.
{"formula": "BaVO3Cl", "space_group": "Pnma", "property": "elastic stiffness", "method": {"name": "r²SCAN, from the stresses under strains of about 1% with the atoms relaxed, at 0 K", "program": "dft", "known_error": "In our tests of r²SCAN on semiconductors and insulators without moments, the bulk modulus was typically 6% from the measured one (167 crystals), and the shear modulus 4%, mostly too high (57)."}, "notes": ["The constants are the independent ones, in Voigt's notation, with x along a and y in the plane of a and b.", "The first three moduli are a polycrystal's, as Hill's means of Reuss's and Voigt's bounds, and they give the sound speeds and the Debye temperature. The hydrostatic bulk modulus is a single crystal's, in the limit of zero pressure. The minimum conductivity is Cahill's estimate of what vibrations alone would carry in the same solid fully disordered, at high temperature, and isn't the crystal's.", "An elastically stable crystal can still have unstable vibrations.", "The remaining notes are on the crystal's structure and ground state.", "In our tests on thirteen oxides of pentavalent V, the gap in r²SCAN was from 13% narrower than the measured one to 30% wider, and more often wider."], "values": {"bulk_modulus_GPa": 57.6, "shear_modulus_GPa": 27.4, "young_modulus_GPa": 70.9, "poisson_ratio": 0.29, "elastically_stable": true, "elastic_constants_GPa": {"C11": 98.8, "C12": 24.8, "C13": 34.4, "C22": 172, "C23": 37.1, "C33": 76.3, "C44": 23.9, "C55": 23.7, "C66": 17.5}, "density_g_per_cm3": 4.41, "hydrostatic_bulk_modulus_GPa": 55.2, "bulk_modulus_bounds_GPa": [55.2, 60.0], "shear_modulus_bounds_GPa": [25.0, 29.7], "universal_anisotropy_index": 1.0, "bulk_over_shear_modulus": 2.1, "young_moduli_along_x_y_z_GPa": [82.9, 153, 59.4], "linear_compressibilities_along_x_y_z_per_TPa": [6.3, 3.01, 8.8], "longitudinal_sound_speed_km_per_s": 4.62, "transverse_sound_speed_km_per_s": 2.49, "mean_sound_speed_km_per_s": 2.78, "debye_temperature_K": 322, "minimum_lattice_thermal_conductivity_W_per_m_K": 0.81}, "structure": {"cell": {"a": 10.516, "b": 5.271, "c": 7.387}, "sites": [["Ba", "4c", 0.1958, 0.25, 0.0972], ["V", "4c", 0.0428, 0.25, 0.5485], ["O", "4c", 0.143, 0.25, 0.7142], ["O", "8d", 0.0932, 0.5073, 0.4058], ["Cl", "4c", 0.3956, 0.25, 0.4251]], "relaxed_in": "r²SCAN", "starting_structure": "a calculated one from the Materials Project"}, "ground_state": {"method": "r²SCAN", "program": "dft", "energy_above_hull_meV_per_atom": 0, "magnetic_order": "none"}, "run_times": {"this_property": ["r²SCAN relaxation in a fixed cell for the elastic constants, 7 runs (24 atoms, 48 k-points): from 13 s (2 steps) to 22 s (5 steps) on 16 vCPUs (AMD EPYC), summing to 2.2 min."]}}